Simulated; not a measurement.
{"formula": "Li2TeO3", "space_group": "P-1", "property": "effective masses", "method": {"name": "r²SCAN+rVV10 without spin–orbit coupling or phonons, as the bare bands' conductivity masses, averaged over each edge's carriers at 300 K", "program": "The DFT code and BoltzTraP2 26.3.1", "known_error": "We have no test on bands as narrow as its holes', whose masses depend strongly on the functional, and whose real carriers often hop as small polarons, while in our tests the electrons' masses of 12 semiconductors were 8% off HSE06's."}, "notes": ["A carrier's mass is the harmonic mean over directions.", "The distance to the next band is the least at one k-point, among the states within 0.1 eV of the edge.", "Coordinates of k are in the reciprocal axes of the conventional cell.", "The remaining notes are on the crystal's structure and ground state.", "The gap in r²SCAN+rVV10 is typically 20 to 30% too narrow, by our tests."], "structure": {"cell": {"a": 4.992, "b": 5.359, "c": 6.933, "alpha": 73.67, "beta": 84.41, "gamma": 62.46}, "sites": [["Li", "2i", 0.0248, 0.3693, 0.3611], ["Li", "2i", 0.3395, 0.7371, 0.366], ["Te", "2i", 0.3198, 0.8733, 0.8273], ["O", "2i", 0.0625, 0.235, 0.6601], ["O", "2i", 0.3145, 0.1081, 0.2153], ["O", "2i", 0.361, 0.6391, 0.6603]], "relaxed_in": "r²SCAN+rVV10", "starting_structure": "a calculated one from the Alexandria database"}, "values": {"electron_mass_mₑ": 1.0, "electron_masses_by_direction_mₑ": {"at 29° from the normal to the ac plane": 0.57, "at 16° from [110]": 1.4, "at 18° from c": 2.5}, "electron_mass_within_layers_mₑ": 0.95, "electron_density_of_states_mass_mₑ": 1.2, "effective_density_of_conduction_states_at_300_K_per_cm3": 3.3e+19, "conduction_bottom_at": "zone-boundary point k = (0.5, 0.5, 0.5)", "distance_to_the_next_conduction_band_eV": 0.51, "hole_mass_mₑ": 4.8, "hole_masses_by_direction_mₑ": {"at 26° from [011]": 3.1, "at 23° from the normal to the bc plane": 4.6, "at 15° from [01−1]": 11}, "hole_mass_within_layers_mₑ": 4.1, "hole_density_of_states_mass_mₑ": 6.9, "effective_density_of_valence_states_at_300_K_per_cm3": 4.5e+20, "valence_top_at": "near k = (0.08, 0.08, 0.36)", "distance_to_the_next_valence_band_eV": 0.42}, "ground_state": {"method": "r²SCAN+rVV10", "program": "dft", "energy_above_hull_meV_per_atom": 0, "magnetic_order": "none"}, "run_times": {"this_property": ["r²SCAN+rVV10 single point with band energies, 5 runs (12 atoms, 75 k-points): from 4 s (bands at 298 k-points) to 10 s (bands at 320 k-points) on 16 vCPUs, summing to 43 s.", "r²SCAN+rVV10 single point with band energies (12 atoms, 75 k-points, bands at 1 k-point): 10 s on 4 vCPUs (Intel Xeon).", "BoltzTraP2, band interpolation and Boltzmann transport (12 atoms, 3 bands, 728 irreducible k-points): 15 s on 4 vCPUs (AMD EPYC).", "Together these used 13 vCPU-minutes."]}}